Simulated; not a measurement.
{"formula": "La3Ni7Ag2", "space_group": "R-3m", "property": "electric field gradients and quadrupole couplings", "method": {"name": "r²SCAN", "program": "our DFT code", "known_error": "In our tests on 74 crystals, 83 quadrupole couplings of various elements lay typically 10% from the measured ones, and within 25% four times in five, though small ones can be far off."}, "notes": ["The gradients are for atoms at rest. Vzz is the tensor's principal value of largest size. A coupling is the size of eQVzz/h, for the isotope's tabulated quadrupole moment Q (Stone, IAEA, INDC(NDS)-0833, 2021). A site's number counts its element's sites in the structure's order."], "caution": "Some of these results are doubtful; see the notes after them.", "values": {"sites": {"La1": {"Vzz_1e21_V_per_m2": 15.6, "asymmetry": 0.0, "Vzz_axis": "along c", "isotope": "139La", "quadrupole_coupling_size_MHz": 77.9, "highest_NQR_line_MHz": 16.7}, "La2": {"Vzz_1e21_V_per_m2": 0.26, "asymmetry": 0.0, "Vzz_axis": "along c", "isotope": "139La", "quadrupole_coupling_size_MHz": 1.28, "highest_NQR_line_MHz": 0.275}, "Ni1": {"Vzz_1e21_V_per_m2": -2.69, "asymmetry": 0.0, "isotope": "61Ni", "quadrupole_coupling_size_MHz": 10.6, "highest_NQR_line_MHz": 5.28}, "Ni2": {"Vzz_1e21_V_per_m2": 3.61, "asymmetry": 0.96, "isotope": "61Ni", "quadrupole_coupling_size_MHz": 14.2, "highest_NQR_line_MHz": 8.1}, "Ag": {"Vzz_1e21_V_per_m2": -12.8, "asymmetry": 0.0}}}, "structure": {"cell": {"a": 5.197, "c": 25.299}, "sites": [["La", "3a", 0, 0, 0], ["La", "6c", 0, 0, 0.1381], ["Ni", "3b", 0, 0, 0.5], ["Ni", "18h", 0.1657, 0.8343, 0.42], ["Ag", "6c", 0, 0, 0.3329]], "relaxed_in": "r²SCAN", "starting_structure": "a calculated one from the Alexandria database"}, "ground_state": {"method": "r²SCAN", "program": "our DFT code", "energy_above_hull_meV_per_atom": 80, "magnetic_order": "none"}, "notes_on_the_results": {"notes": ["At La2, a coarser mesh of k-points changes the gradient by 8%.", "The gradient at Ni1 and Ni2 is less sure than the known error says. In our repeats of gradients over 0.3 × 10²¹ V/m² that passed our other checks, our DFT code's and VASP's sizes differed by over a quarter at 17 of 48 sites of Ni and 12 of 44 of Ir, against 4% of all others.", "At Ni1, Ni2 and Ag, a coarser mesh of k-points may change the gradient by up to a quarter, or by 0.04 × 10²¹ V/m² where it is small.", "Where the asymmetry is near 1, Vzz's sign and axis say little."]}, "run_times": {"this_property": ["Our DFT code, r²SCAN single point with electric field gradients (12 atoms, 864 k-points): 12 s on 16 vCPUs (AMD EPYC).", "Our DFT code, r²SCAN single point with electric field gradients (12 atoms, 500 k-points): 40 s on 4 vCPUs (Intel Xeon).", "Together these used 5.9 vCPU-minutes."]}}